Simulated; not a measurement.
{"formula": "C8H6BrNS2", "space_group": "P2_1", "property": "refractive index and optical absorption", "method": {"name": "r²SCAN+rVV10 by independent particles, moved to HSE06's gap, without excitons, local fields, phonons or spin–orbit coupling", "program": "dft", "known_error": "In our tests on three crystals of molecules or rare-gas atoms the refractive index was 6 to 9% too high, partly because their relaxed cells are denser than the measured ones."}, "notes": ["Local fields, which are strong in a molecule or a molecular ion, would lower the index most along its bonds, and can halve the birefringence.", "The onsets rest on HSE06's gap, which is too narrow in such crystals, and leave out excitons, which lower a real edge and so take back much of that error, or reverse it. In our two tests, that gap lay 0.3 and 0.4 eV above the measured edge of absorption.", "Coordinates of k are in the reciprocal axes of the conventional cell.", "The remaining notes are on the crystal's structure and ground state.", "In a crystal of molecules, the gap in r²SCAN+rVV10 was typically 35 to 45% narrower than by G₀W₀ in our tests."], "values": {"refractive_index_at_long_wavelengths": 1.96, "electronic_permittivity": 3.84, "refractive_index_at_589_nm": 2.04, "refractive_index_at_589_nm_by_polarisation": {"along b": 1.72, "nearly perpendicular to the bc plane": 1.96, "at 5° from c": 2.39}, "birefringence_at_long_wavelengths": 0.552, "birefringence_at_589_nm": 0.666, "abbe_number": 15, "onset_of_direct_absorption_at_1_per_μm_eV": 4.02, "onset_above_band_gap_eV": 0.27, "onset_of_direct_absorption_at_10_per_μm_eV": 4.02, "direct_absorption_at_589_nm_per_μm": 0, "efficiency_of_an_ideal_solar_cell_0.5_μm_thick_by_direct_absorption_percent": 0.0}, "structure": {"cell": {"a": 9.74, "b": 3.893, "c": 11.563, "beta": 96.32}, "sites": [["C", "2a", 0.1038, 0, 0.3446], ["C", "2a", 0.1226, 0.0817, 0.8932], ["C", "2a", 0.1416, 0.9228, 0.4609], ["C", "2a", 0.1916, 0.9095, 0.262], ["C", "2a", 0.2658, 0.7528, 0.4938], ["C", "2a", 0.2705, 0.862, 0.0918], ["C", "2a", 0.3177, 0.7424, 0.299], ["C", "2a", 0.3565, 0.6603, 0.4149], ["H", "2a", 0.0076, 0.1325, 0.3177], ["H", "2a", 0.0403, 0.8937, 0.8974], ["H", "2a", 0.0755, 0.9963, 0.5262], ["H", "2a", 0.1031, 0.3089, 0.9435], ["H", "2a", 0.1307, 0.1535, 0.8031], ["H", "2a", 0.4521, 0.527, 0.4421], ["N", "2a", 0.1679, 0.9734, 0.1443], ["S", "2a", 0.2882, 0.9009, 0.9453], ["S", "2a", 0.407, 0.6656, 0.1804], ["Br", "2a", 0.3126, 0.6366, 0.6532]], "relaxed_in": "r²SCAN+rVV10", "starting_structure": "a measured one from the Crystallography Open Database"}, "ground_state": {"method": "r²SCAN+rVV10", "program": "dft", "energy_above_hull_meV_per_atom": 262, "magnetic_order": "none"}, "notes_on_the_results": {"notes": ["Every transition is moved up by 0.69 eV, which makes the least direct gap 4.02 eV, as in HSE06. The band gap in HSE06 is 3.76 eV, and without phonons nothing is absorbed between the two.", "The transition across r²SCAN+rVV10's least direct gap, at a point near k = (0.27, 0, −0.23), is weak: its Kane energy 2|p|²/m is 0.49 eV, as a mean over polarisations. The first transition at that point whose mean Kane energy is 1 eV or more lies 0.04 eV higher. But absorption is strong just above that gap, so the transition across the least direct gap doesn't describe the edge.", "The polarisations' onsets lie close together: their spread, from where one reaches 1 per μm to where all do, is 0.05 eV.", "Up to 11 eV, the mean ε₂, smoothed by 0.1 eV, has 7 peaks, of which the lowest in energy and the most prominent are 8.4 at 4.2 eV, 3.9 at 4.9 eV, 4.6 at 5.4 eV and 3.8 at 9.2 eV."]}, "run_times": {"this_property": ["HSE06 single point with band energies (36 atoms, 12 k-points, bands at 6 k-points): 33 s on 16 vCPUs (Intel Xeon).", "r²SCAN+rVV10 single point with independent-particle optics (36 atoms, 48 k-points, 160 bands, k·p interpolation between the k-points): 23 s on 16 vCPUs (AMD EPYC).", "r²SCAN+rVV10 single point with independent-particle optics (36 atoms, 48 k-points, 1 k-point for the optics, 54 empty bands): 39 s on 16 vCPUs (Intel Xeon).", "Together these used 25 vCPU-minutes."]}}